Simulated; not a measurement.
{"fragment": "CH3NC(CH3)NCH2", "formula": "C4H8N2", "face": "ScSi(010)", "about": "Part of a network of reactions for the thermal atomic layer deposition of ScSi on itself. The slab was cut from the crystal at rev-vdW-DF2's lattice (a = 3.975, b = 9.870, c = 3.658 Å), and is 7.6 Å thick, with its lowest 50% of atoms held and Sc and Si outermost. In rev-vdW-DF2 it had the lowest surface energy of 26 endings of 9 low-index faces that aren't polar, each in its smallest cell, at chemical potentials midway between those of the film's equilibria with its two neighbouring solids. In rev-vdW-DF2's tests of this slab with Cl, CO and an adatom, a finer k-mesh than the energies' moved an energy of adsorption by up to 0.01 eV (0.6%), a wider cell (where the site was the same) by 0.007 eV (0.3%), and more held layers by 0.02 eV (1.1%), where the percentages are of those energies' mean size. Its low work function can bring the program's warning of density in the vacuum, but 7.5 Å more vacuum moved the energies of HN(CH₃)₂, CH₃ and Br by at most 0.001 eV (0.1% of their binding).", "method": "Plane-wave PAW DFT. rev-vdW-DF2 made the structures and vibrations, from starts that learned potentials proposed, and r²SCAN+rVV10, optB88-vdW and RPBE are single points on those structures. optB88-vdW is close kin to rev-vdW-DF2, so their agreement shows little, and RPBE has no dispersion, so it binds large fragments too weakly. A star marks what is adsorbed. Each fragment is alone in its cell on a clean face, where a film that grows is crowded and rough. Energies are electronic, with no zero-point energy unless they say so. The slab is Sc32Si32, with its lowest 32 atoms held, in a cell of 1.16 nm² by 25 Å, with a dipole correction. Its k-mesh is 2×2 shifted for structures and 3×3 for energies, which are extrapolated from a Gaussian smearing of 0.2 eV. Each energy had a search for lower electronic states. rev-vdW-DF2's also tested for a magnet, and the other methods have spin only where it found one. Free molecules and solids were relaxed in rev-vdW-DF2 too, in cells and meshes of their own, and each method has one cutoff for them and the slab. Atoms count as bonded within 1.22 times the sum of their covalent radii plus 0.1 Å, and hollows of different stacking aren't told apart. Wavenumbers are with the slab held still, so by the reduced mass the stretch of a bond to one of its atoms is too low, by up to about half where that atom is much the lighter.", "search": "The learned potential PET-MAD relaxed 112 starts, which were made by docking it at random sites. It then tried 96 changes to the lowest. Another learned potential relaxed 144 more starts. DFT relaxed 5 of the proposed structures.", "known_errors": ["Against 9 binding energies of H, O and small molecules on Ru, Rh and Ir, derived from measurements, the mean absolute error was 0.33 eV (29% of the mean size) in rev-vdW-DF2, 0.49 (43%) in r²SCAN+rVV10, 0.33 (29%) in optB88-vdW and 0.29 (25%) in RPBE. In rev-vdW-DF2, all of them were too strong. RPBE's error is mostly that of NH₃ and two alkanes, which it binds too weakly or not at all. In rev-vdW-DF2, 7 differences between them of over 0.2 eV (0.61 on average) were 25% off, and 100% had the right sign. So rev-vdW-DF2 missed our pass mark (0.2 eV and 25%, with differences under 50% off and 85% right in sign). Trends between faces are barely tested. No measured case had a halogen, a precursor or a large ligand, or was on Mo or a compound.", "A random 75 early fragments were searched again, about three times as hard and from another seed. In rev-vdW-DF2 that found a state over 0.1 eV lower (3% of a mean formation energy) in 6 of them, by at most 0.8 eV. The larger ones among them had had about 50 to 65 starts on PET-MAD, where later ones have 112."], "first_starts_that_became_something_else_on_PET-MAD": {"cyclo[C(CH3)(NCH3)CH2N]*": 2}, "adsorption_energy_eV": {"reaction": "CH3NC(CH3)NCH2(g) → CH3NC(CH3)NCH2*", "rev-vdW-DF2": -3.31, "r²SCAN+rVV10": -3.52, "optB88-vdW": -3.45, "RPBE": -2.19, "range": "1.33 eV, 43% of their mean size (0.21 eV without RPBE)", "signs": "agree"}, "formation_energy_eV": {"reaction": "4 CH4(g) + 2 NH3(g) → CH3NC(CH3)NCH2* + 7 H2(g)", "rev-vdW-DF2": 2.83, "r²SCAN+rVV10": 3.4, "optB88-vdW": 2.58, "RPBE": 4.6, "range": "2.02 eV, 60% of their mean size (0.82 eV without RPBE)", "signs": "agree"}, "desorption": {"about": "Whole, by detailed balance with an ideal gas, assuming that every collision sticks with no barrier, on 15 sites a nm². It may react sooner. The adsorbate's atoms vibrate harmonically on a rigid slab, with imaginary modes and those under 50 cm⁻¹ raised to that, which understates the entropy of what is loosely bound.", "°C": [200, 300, 400], "rev-vdW-DF2_zero_point_change_on_adsorbing_eV": 0.01, "free_energy_of_adsorption_at_10_Pa_eV": {"rev-vdW-DF2": [-1.88, -1.59, -1.29], "r²SCAN+rVV10": [-2.09, -1.79, -1.5], "optB88-vdW": [-2.01, -1.72, -1.43], "RPBE": [-0.75, -0.46, -0.16]}, "log10_rate_constant_per_s": {"rev-vdW-DF2": [-16.1, -10.0, -5.8], "r²SCAN+rVV10": [-18.3, -11.9, -7.4], "optB88-vdW": [-17.5, -11.2, -6.8], "RPBE": [-4.1, -0.1, 2.6], "range": [14.2, 11.8, 10.0], "range_without_RPBE": [2.2, 1.9, 1.6]}}, "in_rev-vdW-DF2": {"bonded": "C to 2 Sc; N to 1 Sc (×2)", "bonds_to_the_slab_Å": {"C1–Sc(s)": [2.43, 2.48], "N4–Sc(s)": [2.12], "N10–Sc(s)": [2.18]}, "own_bonds_Å": {"C1–N4": 1.45, "N4–C5": 1.33, "C5–C6": 1.51, "C5–N10": 1.34, "N10–C11": 1.46}, "bader_charge_e": -1.26, "bader_charges_e": {"C1": -0.11, "N4": -1.22, "C5": 1.02, "C6": 0.01, "N10": -1.19, "C11": 0.32}, "work_function_eV": {"clean": 2.93, "with_it": 2.87}, "d_band_centre_of_the_bonded_atoms_when_clean_eV": 1.38, "largest_move_of_a_slab_atom_Å": 0.36, "wavenumbers_cm-1": "50 82 105 133 157 175 191 224 255 318 352 396 506 528 533 637 796 914 982 1000 1032 1071 1089 1124 1135 1337 1363 1384 1392 1413 1429 1436 1451 1476 2773 2880 2908 2924 2930 2948 2991 3050", "poses_and_their_eV_above_it_on_the_structures_mesh": [["C to 2 Sc; N to 1 Sc (×2)", 0.0], ["C to 1 Sc; N to 1 Sc (×2)", 0.15], ["C to 1 Sc (×2); N to 1 Sc; N to 2 Sc", 0.18], ["C to 1 Sc (×2); N to 1 Sc; N to 2 Sc", 0.22]], "structure_Å": "C1 0.00 0.00 2.04; H2 0.28 1.03 2.38; H3 0.57 -0.73 2.64; N4 -1.44 -0.22 2.05; C5 -2.25 0.56 2.76; C6 -1.79 1.14 4.08; H7 -2.54 0.96 4.86; H8 -1.65 2.23 4.01; H9 -0.84 0.69 4.39; N10 -3.47 0.88 2.28; C11 -4.43 1.52 3.18; H12 -4.06 2.47 3.60; H13 -5.35 1.74 2.62; H14 -4.71 0.86 4.02; Sc(s) 1.23 1.03 0.14; Sc(s) -1.05 -1.28 0.25; Sc(s) -4.01 1.12 0.19"}, "run_times": ["a search for a fragment's poses with the learned potential PET-MAD (78 atoms): 602 s on 16 vCPUs (AMD EPYC).", "relaxations with a learned potential, and not DFT (78 atoms): 22 s on one shared H100.", "rev-vdW-DF2 relaxation of a slab, 6 runs (64 to 78 atoms): 66 to 198 s each on 16 vCPUs (AMD EPYC, Intel Xeon).", "rev-vdW-DF2 single point on a slab, with a search for lower electronic states, 3 runs (64 to 78 atoms): 26 to 268 s each on 16 vCPUs (AMD EPYC, Intel Xeon).", "r²SCAN+rVV10 single point on a slab, with a search for lower electronic states, 2 runs (64 to 78 atoms): 82 to 99 s each on 16 vCPUs (AMD EPYC).", "optB88-vdW single point on a slab, with a search for lower electronic states, 2 runs (64 to 78 atoms): 34 to 76 s each on 16 vCPUs (AMD EPYC).", "RPBE single point on a slab, with a search for lower electronic states, 2 runs (64 to 78 atoms): 47 to 48 s each on 16 vCPUs (Intel Xeon).", "rev-vdW-DF2 force constants of an adsorbate by finite differences in the DFT code, 3 runs (78 atoms): 413 to 1,217 s each on 16 vCPUs (AMD EPYC, Intel Xeon)."]}